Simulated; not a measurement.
{"formula": "LaNb2Fe9", "space_group": "R-3m", "property": "plasma frequency and Fermi velocity", "method": {"name": "r²SCAN", "program": "The DFT code and BoltzTraP2 26.3.1", "known_error": "In our tests on 28 metals, its plasma frequencies missed the measured ones by 13% in the median and were mostly too high, most of all in the magnets Fe and FeSn, at 1.7 and 2.6 times the measured."}, "notes": ["BoltzTraP2 interpolated the bands from 826 irreducible k-points. The sums over the Fermi surface are at 300 K, without spin–orbit coupling. The plasma frequency is Drude's, unscreened. All electrons are taken to have one mean free path λ, which isn't calculated. Correlations that make electrons heavier are left out.", "These are the figures of the magnetic order that is given, and can change much with that order.", "The remaining notes are on the crystal's structure and ground state.", "r²SCAN puts the magnetic metals Cr, Fe and Co too low in energy beside many of their compounds, so one that has been made can seem unstable, most of all where that element is among its competing phases.", "r²SCAN can give a metal moments that are too large, or that the real one lacks, and can choose the wrong order."], "structure": {"cell": {"a": 5.002, "c": 24.008}, "sites": [["La", "3a", 0, 0, 0], ["Nb", "6c", 0, 0, 0.145], ["Fe", "3b", 0, 0, 0.5], ["Fe", "6c", 0, 0, 0.333], ["Fe", "18h", 0.1656, 0.8344, 0.2462]], "relaxed_in": "r²SCAN", "starting_structure": "a guess, made by putting other elements into a known structure and scaling its cell"}, "values": {"plasma_frequency_eV": 2.56, "rms_fermi_velocity_1e5_m_per_s": 2.22, "resistivity_times_mean_free_path_1e-16_ohm_m2": 18.2, "lowest_plasma_frequency_eV": 2.43, "highest_plasma_frequency_eV": 2.63, "resistivity_times_mean_free_path_along_best_axis_1e-16_ohm_m2": 17.6, "resistivity_times_mean_free_path_along_worst_axis_1e-16_ohm_m2": 19.6, "spin_polarisation_of_current_percent": 14}, "ground_state": {"method": "r²SCAN", "program": "dft", "energy_above_hull_meV_per_atom": 85, "magnetic_order": "ferrimagnetic"}, "notes_on_the_results": {"notes": ["The plasma frequency is 2.63 eV in the ab plane and 2.43 along c, with a root mean square of 2.56.", "The resistivity times λ is 17.6 × 10⁻¹⁶ Ω m² in the ab plane and 19.6 along c, with a harmonic mean of 18.2.", "The mean plasma frequency is 1.93 eV for the majority spin and 1.68 eV for the minority spin, which add in squares. In these sums the two spins have 0.37 and 0.37 states per eV and atom, with root-mean-square velocities of 2.36 and 2.07 × 10⁵ m/s. With one relaxation time, the current's spin polarisation is 14%, in favour of the majority spin."]}, "run_times": {"this_property": ["r²SCAN single point with band energies, 10 runs (12 atoms, 512 k-points, spin-polarised): from 19 s (bands at 58 k-points) to 49 s (bands at 275 k-points) on 16 vCPUs (AMD EPYC), summing to 6.3 min.", "BoltzTraP2, band interpolation and Boltzmann transport, 4 runs (12 atoms): from 8 s (19 bands, 58 irreducible k-points) to 12 s (20 bands, 826 irreducible k-points) on 4 vCPUs (AMD EPYC), summing to 37 s.", "Together these used 1.7 vCPU-hours."]}}